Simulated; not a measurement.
{"material": "amorphous ZrO₂ on GaSb", "family": "amorphous insulators on silicon, germanium and other cubic channels", "design": {"channel": "GaSb", "host": "Zr", "guest": null, "share": 0.3, "nitrogen": 0}, "what": "one periodic stack of amorphous ZrO₂ and GaSb(001), with two interfaces", "formula": "Ga48Zr50O112Sb40", "method": "A stack is periodic, with two abrupt interfaces on GaSb(001), and has no native oxide, interlayer, hydrogen or fixed charge. Both of the channel's faces end in Ga. The insulator has just enough extra anions to take the electrons of the faces' cut bonds. The insulator was melted and quenched between the faces by the learned potential PET-MAD, with every mass set to 25 u, under restraints that keep the channel whole, its back bonds free of anions, the anions apart and the film unpolarised. Then r²SCAN relaxed it for up to about eight steps at one k-point, with the channel's inner planes held, and lined up the two sides by the potentials at their atoms. The insulator's edges are medians over 6 cells of the glass alone, which PET-MAD quenched and r²SCAN relaxed. They are from PBE0 with 1/ε∞ of exact exchange, in one snapshot of PET-MAD's zero-point and 300 K vibrations. The channel's edges are HSE06's at r²SCAN's lattice, with the valence edge raised as spin–orbit coupling raises r²SCAN's. The code is our DFT code, but for the channel's lattice and spin–orbit shift and the glass's ε∞, which are VASP's.", "check_against_measurements": {"summary": "This method failed its check, against internal photoemission from one group on 12 channels and photoemission from seven groups on silicon. Between channels, a change in the insulator's conduction edge over the channel's valence edge was 0.68 eV off (root mean square), where 0.5 was allowed and predicting no change gives 0.70. A change of insulator was 0.69 eV off for electrons, against 0.64, and 0.87 for holes, against 0.92. Without silica, both were about twice as far off as predicting no change. Against internal photoemission, the conduction edges of insulators other than silica lay 0.5 eV too low on silicon, on average, and 0.5 eV too high on germanium. Barriers for holes were 0.7 eV too high on average, and Al₂O₃'s and HfO₂'s on silicon 0.9 to 2.3 eV too high. Nine of the alloy channels weren't compared, SiGe among them. The channel's gap, which the barrier for electrons subtracts, is unchecked, as are the density, the permittivity and the bonds.", "properties": {}}, "caveats": ["The potential feels no long-range field, and it sets where the ions near the interface end up, and so the interface's dipole. Melting eight pairs again in r²SCAN moved their mean barriers by up to 0.7 eV, and the standard errors leave that out.", "A stack has a gap if r²SCAN gives it over 0.3 eV at its one k-point. The others are averaged in, and the mean is unsound if they are the majority.", "By our own rule, a cell is partly crystallised if its cations' strongest Bragg peak is over half a perfect crystal's. Glassy ones have 0.15 to 0.4 of it, and some lie between.", "The hybrid's gaps of these glasses can miss those of real films by about 2 eV either way. Silica's is 9.9 eV against a measured 8.9 (Afanas'ev and Stesmans, 2000)."], "this_stack": {"electron_barrier_ev": 1.483, "hole_barrier_ev": 3.448, "r2scan_gap_at_one_k_point_ev": 1.062}, "mean_of_all_stacks": {"electron_barrier_ev": 1.634, "hole_barrier_ev": 3.298, "percent_with_a_gap": 100.0}, "partly_crystallised": false, "strongest_bragg_peak_of_the_cations": 0.197, "mean_atom_of_the_channel_faces": {"bonds_to_insulator_anions": 2.062, "bonds_to_insulator_cations": 0.062, "bonds_along_the_face": 0.0, "share_with_under_four_bonds": 0.062}, "largest_force_left_ev_angstrom": 0.174, "quench_ps": 13.8, "structure_from_learned_potential": {"lattice_angstrom": [[12.272, 0.0, 0.0], [0.0, 12.272, 0.0], [0.0, 0.0, 31.747]], "sites_fractional": [["Ga", 0.9571, 0.993, 0.4928], ["Ga", 0.286, 0.2755, 0.4779], ["Ga", 0.9571, 0.4613, 0.4994], ["Ga", 0.2815, 0.8032, 0.4914], ["Ga", 0.4979, 0.0024, 0.4762], ["Ga", 0.7559, 0.264, 0.4762], ["Ga", 0.4851, 0.4551, 0.4948], ["Ga", 0.7778, 0.7647, 0.481], ["Sb", 0.1252, 0.3853, 0.4394], ["Sb", 0.3795, 0.1301, 0.4292], ["Sb", 0.1198, 0.886, 0.4426], ["Sb", 0.377, 0.6231, 0.4486], ["Sb", 0.6166, 0.3796, 0.4334], ["Sb", 0.8744, 0.1233, 0.4335], ["Sb", 0.6336, 0.8747, 0.4349], ["Sb", 0.8805, 0.6104, 0.4391], ["Ga", 0.008, 0.2525, 0.3888], ["Ga", 0.2445, 0.9954, 0.3881], ["Ga", 0.0077, 0.7496, 0.3915], ["Ga", 0.2524, 0.5071, 0.3909], ["Ga", 0.5034, 0.2531, 0.3838], ["Ga", 0.751, 0.0023, 0.3855], ["Ga", 0.4973, 0.7433, 0.3912], ["Ga", 0.7501, 0.5012, 0.3872], ["Sb", 0.125, 0.125, 0.3382], ["Sb", 0.375, 0.375, 0.3382], ["Sb", 0.125, 0.625, 0.3382], ["Sb", 0.375, 0.875, 0.3382], ["Sb", 0.625, 0.125, 0.3382], ["Sb", 0.875, 0.375, 0.3382], ["Sb", 0.625, 0.625, 0.3382], ["Sb", 0.875, 0.875, 0.3382], ["Ga", 0.0, 0.0, 0.2899], ["Ga", 0.25, 0.25, 0.2899], ["Ga", 0.0, 0.5, 0.2899], ["Ga", 0.25, 0.75, 0.2899], ["Ga", 0.5, 0.0, 0.2899], ["Ga", 0.75, 0.25, 0.2899], ["Ga", 0.5, 0.5, 0.2899], ["Ga", 0.75, 0.75, 0.2899], ["Sb", 0.125, 0.375, 0.2416], ["Sb", 0.375, 0.125, 0.2416], ["Sb", 0.125, 0.875, 0.2416], ["Sb", 0.375, 0.625, 0.2416], ["Sb", 0.625, 0.375, 0.2416], ["Sb", 0.875, 0.125, 0.2416], ["Sb", 0.625, 0.875, 0.2416], ["Sb", 0.875, 0.625, 0.2416], ["Ga", 0.0, 0.25, 0.1933], ["Ga", 0.25, 0.0, 0.1933], ["Ga", 0.0, 0.75, 0.1933], ["Ga", 0.25, 0.5, 0.1933], ["Ga", 0.5, 0.25, 0.1933], ["Ga", 0.75, 0.0, 0.1933], ["Ga", 0.5, 0.75, 0.1933], ["Ga", 0.75, 0.5, 0.1933], ["Sb", 0.125, 0.125, 0.145], ["Sb", 0.375, 0.375, 0.145], ["Sb", 0.125, 0.625, 0.145], ["Sb", 0.375, 0.875, 0.145], ["Sb", 0.625, 0.125, 0.145], ["Sb", 0.875, 0.375, 0.145], ["Sb", 0.625, 0.625, 0.145], ["Sb", 0.875, 0.875, 0.145], ["Ga", 0.0046, 0.0007, 0.0951], ["Ga", 0.252, 0.2485, 0.0921], ["Ga", 0.0035, 0.4976, 0.0939], ["Ga", 0.2502, 0.7474, 0.0968], ["Ga", 0.496, 0.0055, 0.0948], ["Ga", 0.7536, 0.2537, 0.0933], ["Ga", 0.5096, 0.4908, 0.097], ["Ga", 0.7457, 0.7544, 0.0997], ["Sb", 0.1393, 0.3867, 0.0397], ["Sb", 0.3747, 0.1195, 0.0406], ["Sb", 0.1321, 0.8747, 0.0463], ["Sb", 0.3843, 0.6205, 0.0537], ["Sb", 0.639, 0.3867, 0.0424], ["Sb", 0.8857, 0.1282, 0.0443], ["Sb", 0.6361, 0.8863, 0.0514], ["Sb", 0.8783, 0.6441, 0.0533], ["Ga", 0.04, 0.2266, 0.9973], ["Ga", 0.2919, 0.9405, 0.994], ["Ga", 0.9638, 0.7979, 0.0029], ["Ga", 0.2953, 0.5031, 0.9937], ["Ga", 0.5384, 0.2265, 0.0012], ["Ga", 0.7543, 0.005, 0.997], ["Ga", 0.5153, 0.7472, 0.0107], ["Ga", 0.741, 0.5625, 0.9996], ["O", 0.3319, 0.1949, 0.6526], ["O", 0.087, 0.0892, 0.6037], ["O", 0.3242, 0.0635, 0.5852], ["O", 0.0721, 0.5012, 0.7298], ["O", 0.8251, 0.3715, 0.5095], ["O", 0.9689, 0.9143, 0.81], ["O", 0.2526, 0.5792, 0.7967], ["Zr", 0.7072, 0.0476, 0.7288], ["O", 0.5213, 0.5232, 0.9072], ["O", 0.0792, 0.1776, 0.9459], ["O", 0.0764, 0.7023, 0.6538], ["Zr", 0.0253, 0.6592, 0.7125], ["O", 0.4381, 0.6305, 0.8398], ["O", 0.563, 0.5343, 0.6887], ["O", 0.6395, 0.1185, 0.988], ["O", 0.9973, 0.844, 0.9027], ["O", 0.1624, 0.8035, 0.822], ["O", 0.4976, 0.5938, 0.6123], ["Zr", 0.2645, 0.2278, 0.7195], ["O", 0.408, 0.3566, 0.7103], ["O", 0.5541, 0.9307, 0.8809], ["Zr", 0.8798, 0.8284, 0.7698], ["O", 0.1843, 0.3681, 0.6844], ["O", 0.9201, 0.5558, 0.6766], ["O", 0.5679, 0.4885, 0.5422], ["O", 0.1517, 0.1277, 0.691], ["O", 0.2918, 0.6108, 0.9539], ["Zr", 0.435, 0.3634, 0.9117], ["O", 0.7709, 0.9558, 0.8494], ["O", 0.0068, 0.2695, 0.7302], ["Zr", 0.3952, 0.9977, 0.7514], ["O", 0.52, 0.8137, 0.7925], ["O", 0.3173, 0.749, 0.6499], ["O", 0.101, 0.9262, 0.7301], ["O", 0.9059, 0.8401, 0.4964], ["O", 0.9266, 0.2244, 0.5873], ["O", 0.7145, 0.8799, 0.7702], ["O", 0.3226, 0.781, 0.8834], ["O", 0.5166, 0.7638, 0.7006], ["Zr", 0.391, 0.694, 0.7859], ["Zr", 0.7546, 0.3122, 0.7744], ["Zr", 0.0028, 0.3982, 0.6858], ["Zr", 0.9204, 0.0596, 0.6071], ["O", 0.649, 0.7831, 0.629], ["O", 0.7071, 0.4361, 0.7332], ["O", 0.5515, 0.3514, 0.8632], ["O", 0.0029, 0.6861, 0.9668], ["Zr", 0.164, 0.8403, 0.8866], ["O", 0.5111, 0.7832, 0.5601], ["Zr", 0.5606, 0.5072, 0.8406], ["Zr", 0.5277, 0.4433, 0.7417], ["Zr", 0.0047, 0.0977, 0.7199], ["O", 0.8787, 0.2338, 0.8091], ["O", 0.8929, 0.8977, 0.6223], ["Zr", 0.9958, 0.5971, 0.6088], ["Zr", 0.8055, 0.7903, 0.6597], ["O", 0.0235, 0.3558, 0.535], ["O", 0.4139, 0.1568, 0.7263], ["O", 0.4301, 0.4268, 0.7985], ["O", 0.9952, 0.6905, 0.7776], ["O", 0.8795, 0.9044, 0.9761], ["O", 0.5249, 0.2467, 0.9415], ["O", 0.0418, 0.1074, 0.5112], ["O", 0.1723, 0.8981, 0.6387], ["O", 0.277, 0.8152, 0.5541], ["O", 0.6889, 0.6078, 0.8583], ["O", 0.7655, 0.2101, 0.7221], ["Zr", 0.5866, 0.0901, 0.9234], ["O", 0.9354, 0.0707, 0.8776], ["O", 0.3699, 0.3946, 0.9672], ["O", 0.0986, 0.2549, 0.8479], ["O", 0.9205, 0.5238, 0.5586], ["O", 0.3944, 0.5879, 0.7354], ["Zr", 0.8608, 0.3667, 0.572], ["Zr", 0.6329, 0.7356, 0.7518], ["O", 0.0389, 0.742, 0.5716], ["Zr", 0.6642, 0.6615, 0.9181], ["O", 0.5113, 0.2297, 0.5973], ["O", 0.3194, 0.4748, 0.8814], ["O", 0.511, 0.7351, 0.9203], ["O", 0.3004, 0.5341, 0.6685], ["O", 0.3147, 0.8444, 0.7582], ["O", 0.2427, 0.2003, 0.5256], ["O", 0.4768, 0.0568, 0.8043], ["O", 0.9154, 0.7911, 0.7095], ["O", 0.1897, 0.6772, 0.7235], ["O", 0.9349, 0.5913, 0.8542], ["O", 0.1102, 0.6739, 0.8842], ["Zr", 0.9437, 0.6812, 0.9115], ["O", 0.5108, 0.9703, 0.6148], ["Zr", 0.6208, 0.6833, 0.5805], ["Zr", 0.0989, 0.63, 0.8231], ["Zr", 0.227, 0.4399, 0.6235], ["O", 0.8975, 0.9825, 0.5503], ["O", 0.728, 0.0009, 0.937], ["Zr", 0.561, 0.904, 0.6666], ["O", 0.2482, 0.9198, 0.9374], ["O", 0.5843, 0.2906, 0.7731], ["O", 0.7913, 0.5732, 0.9432], ["O", 0.527, 0.0351, 0.5337], ["O", 0.7091, 0.3078, 0.5906], ["O", 0.8711, 0.006, 0.7464], ["Zr", 0.0269, 0.321, 0.7948], ["Zr", 0.7502, 0.2274, 0.6554], ["O", 0.252, 0.0726, 0.7692], ["O", 0.0345, 0.103, 0.785], ["O", 0.6003, 0.139, 0.8622], ["O", 0.7212, 0.924, 0.6827], ["Zr", 0.4367, 0.6336, 0.6684], ["O", 0.9026, 0.1193, 0.6692], ["Zr", 0.1384, 0.9584, 0.7926], ["O", 0.7502, 0.1, 0.6094], ["O", 0.7302, 0.6722, 0.6988], ["Zr", 0.6095, 0.9626, 0.8234], ["O", 0.4156, 0.8446, 0.9834], ["O", 0.3584, 0.2717, 0.856], ["Zr", 0.5025, 0.226, 0.8243], ["O", 0.1774, 0.5838, 0.5952], ["O", 0.6956, 0.5243, 0.6146], ["Zr", 0.2435, 0.5038, 0.7278], ["O", 0.6114, 0.3396, 0.6622], ["O", 0.7467, 0.7401, 0.5393], ["Zr", 0.3482, 0.2422, 0.5738], ["Zr", 0.3795, 0.6281, 0.9036], ["Zr", 0.5634, 0.4226, 0.5997], ["O", 0.0465, 0.4377, 0.6266], ["O", 0.8445, 0.3668, 0.6605], ["Zr", 0.8935, 0.8153, 0.5628], ["Zr", 0.1932, 0.7527, 0.6032], ["Zr", 0.0861, 0.2122, 0.5523], ["O", 0.7814, 0.6895, 0.7817], ["O", 0.7052, 0.4327, 0.8172], ["O", 0.1581, 0.9996, 0.8597], ["O", 0.395, 0.3395, 0.5145], ["O", 0.5701, 0.5955, 0.7771], ["O", 0.2204, 0.3397, 0.7668], ["Zr", 0.4221, 0.9216, 0.5626], ["O", 0.1049, 0.4564, 0.8225], ["O", 0.6161, 0.1262, 0.6761], ["Zr", 0.4853, 0.2297, 0.6725], ["O", 0.333, 0.9657, 0.6881], ["O", 0.7079, 0.0915, 0.7912], ["O", 0.7932, 0.7691, 0.9067], ["Zr", 0.2761, 0.406, 0.8268], ["O", 0.5512, 0.9763, 0.7268], ["Zr", 0.6302, 0.1377, 0.5685], ["Zr", 0.8726, 0.0643, 0.8137], ["Zr", 0.4239, 0.881, 0.9191], ["O", 0.8975, 0.4288, 0.7822], ["Zr", 0.2285, 0.8366, 0.6983], ["Zr", 0.0834, 0.1323, 0.8859], ["Zr", 0.8507, 0.9285, 0.9061], ["Zr", 0.2285, 0.055, 0.6367], ["O", 0.6243, 0.658, 0.9841], ["O", 0.6881, 0.1839, 0.5166], ["O", 0.3898, 0.9095, 0.4973], ["O", 0.4436, 0.0359, 0.9379], ["O", 0.202, 0.2913, 0.5954], ["O", 0.854, 0.6934, 0.6113], ["Zr", 0.8166, 0.5546, 0.8141], ["O", 0.3873, 0.3954, 0.6045], ["Zr", 0.7343, 0.5132, 0.6773]]}, "structure_after_r2scan": {"lattice_angstrom": [[12.272, 0.0, 0.0], [0.0, 12.272, 0.0], [0.0, 0.0, 31.747]], "sites_fractional": [["Ga", 0.9573, 0.9935, 0.4948], ["Ga", 0.3013, 0.2781, 0.4789], ["Ga", 0.9807, 0.4318, 0.4796], ["Ga", 0.2833, 0.8073, 0.4913], ["Ga", 0.5057, 0.0026, 0.4786], ["Ga", 0.7535, 0.2602, 0.467], ["Ga", 0.4862, 0.4715, 0.4961], ["Ga", 0.783, 0.7604, 0.4836], ["Sb", 0.141, 0.3675, 0.4318], ["Sb", 0.3881, 0.1295, 0.4305], ["Sb", 0.1212, 0.8878, 0.4433], ["Sb", 0.376, 0.6288, 0.4487], ["Sb", 0.6127, 0.3874, 0.4329], ["Sb", 0.8758, 0.1153, 0.4318], ["Sb", 0.6378, 0.8715, 0.4372], ["Sb", 0.8865, 0.6104, 0.4394], ["Ga", 0.0026, 0.2451, 0.3859], ["Ga", 0.2467, 0.9976, 0.3889], ["Ga", 0.0082, 0.7509, 0.3915], ["Ga", 0.2573, 0.5127, 0.389], ["Ga", 0.5049, 0.2556, 0.3834], ["Ga", 0.7484, 0.998, 0.3847], ["Ga", 0.4996, 0.7454, 0.3911], ["Ga", 0.7524, 0.5047, 0.3874], ["Sb", 0.125, 0.125, 0.3382], ["Sb", 0.375, 0.375, 0.3382], ["Sb", 0.125, 0.625, 0.3382], ["Sb", 0.375, 0.875, 0.3382], ["Sb", 0.625, 0.125, 0.3382], ["Sb", 0.875, 0.375, 0.3382], ["Sb", 0.625, 0.625, 0.3382], ["Sb", 0.875, 0.875, 0.3382], ["Ga", 0.0, 0.0, 0.2899], ["Ga", 0.25, 0.25, 0.2899], ["Ga", 0.0, 0.5, 0.2899], ["Ga", 0.25, 0.75, 0.2899], ["Ga", 0.5, 0.0, 0.2899], ["Ga", 0.75, 0.25, 0.2899], ["Ga", 0.5, 0.5, 0.2899], ["Ga", 0.75, 0.75, 0.2899], ["Sb", 0.125, 0.375, 0.2416], ["Sb", 0.375, 0.125, 0.2416], ["Sb", 0.125, 0.875, 0.2416], ["Sb", 0.375, 0.625, 0.2416], ["Sb", 0.625, 0.375, 0.2416], ["Sb", 0.875, 0.125, 0.2416], ["Sb", 0.625, 0.875, 0.2416], ["Sb", 0.875, 0.625, 0.2416], ["Ga", 0.0, 0.25, 0.1933], ["Ga", 0.25, 0.0, 0.1933], ["Ga", 0.0, 0.75, 0.1933], ["Ga", 0.25, 0.5, 0.1933], ["Ga", 0.5, 0.25, 0.1933], ["Ga", 0.75, 0.0, 0.1933], ["Ga", 0.5, 0.75, 0.1933], ["Ga", 0.75, 0.5, 0.1933], ["Sb", 0.125, 0.125, 0.145], ["Sb", 0.375, 0.375, 0.145], ["Sb", 0.125, 0.625, 0.145], ["Sb", 0.375, 0.875, 0.145], ["Sb", 0.625, 0.125, 0.145], ["Sb", 0.875, 0.375, 0.145], ["Sb", 0.625, 0.625, 0.145], ["Sb", 0.875, 0.875, 0.145], ["Ga", 0.0064, 0.9999, 0.0948], ["Ga", 0.2499, 0.2483, 0.0928], ["Ga", 0.0012, 0.4977, 0.0944], ["Ga", 0.2486, 0.7484, 0.0965], ["Ga", 0.4959, 0.0045, 0.0954], ["Ga", 0.7546, 0.2546, 0.093], ["Ga", 0.5085, 0.4916, 0.0971], ["Ga", 0.7449, 0.7547, 0.0997], ["Sb", 0.1333, 0.3831, 0.04], ["Sb", 0.3707, 0.1169, 0.0418], ["Sb", 0.133, 0.876, 0.0444], ["Sb", 0.3788, 0.6167, 0.0536], ["Sb", 0.6369, 0.3866, 0.0417], ["Sb", 0.8855, 0.1263, 0.0433], ["Sb", 0.632, 0.883, 0.0505], ["Sb", 0.8764, 0.6432, 0.0529], ["Ga", 0.044, 0.2191, 0.996], ["Ga", 0.294, 0.9428, 0.9909], ["Ga", 0.9643, 0.7954, 0.0032], ["Ga", 0.2831, 0.4986, 0.9949], ["Ga", 0.531, 0.2245, 0.0042], ["Ga", 0.7505, 0.0054, 0.9975], ["Ga", 0.5092, 0.7418, 0.0111], ["Ga", 0.7378, 0.5625, 0.9993], ["O", 0.3283, 0.1955, 0.6503], ["O", 0.0777, 0.0954, 0.6029], ["O", 0.3148, 0.0681, 0.5837], ["O", 0.0739, 0.5048, 0.7328], ["O", 0.8387, 0.371, 0.4934], ["O", 0.9705, 0.9057, 0.8085], ["O", 0.2274, 0.5545, 0.7994], ["Zr", 0.6909, 0.0402, 0.7328], ["O", 0.4951, 0.5085, 0.9087], ["O", 0.0904, 0.1684, 0.9452], ["O", 0.0836, 0.7163, 0.6613], ["Zr", 0.0251, 0.6628, 0.7171], ["O", 0.4123, 0.6111, 0.838], ["O", 0.5502, 0.5313, 0.6947], ["O", 0.6308, 0.1144, 0.9901], ["O", 0.9937, 0.8383, 0.9023], ["O", 0.1707, 0.7787, 0.8202], ["O", 0.4838, 0.6001, 0.6162], ["Zr", 0.2532, 0.2249, 0.7203], ["O", 0.3984, 0.3586, 0.7118], ["O", 0.5512, 0.9242, 0.884], ["Zr", 0.8613, 0.8249, 0.7733], ["O", 0.1808, 0.3622, 0.688], ["O", 0.9222, 0.5623, 0.6795], ["O", 0.5625, 0.5199, 0.544], ["O", 0.1399, 0.1312, 0.689], ["O", 0.2781, 0.6031, 0.9539], ["Zr", 0.4167, 0.3524, 0.9149], ["O", 0.775, 0.9567, 0.8506], ["O", 0.0037, 0.268, 0.7326], ["Zr", 0.3842, 0.0052, 0.7496], ["O", 0.4749, 0.7796, 0.7873], ["O", 0.3097, 0.7505, 0.6522], ["O", 0.0846, 0.9377, 0.7272], ["O", 0.9085, 0.8385, 0.4999], ["O", 0.9208, 0.23, 0.5812], ["O", 0.6835, 0.8822, 0.775], ["O", 0.3151, 0.7703, 0.8821], ["O", 0.5076, 0.7585, 0.7009], ["Zr", 0.3283, 0.7018, 0.7915], ["Zr", 0.7427, 0.3019, 0.7792], ["Zr", 0.9953, 0.4017, 0.6904], ["Zr", 0.912, 0.0682, 0.6063], ["O", 0.6482, 0.7832, 0.6294], ["O", 0.6935, 0.422, 0.7361], ["O", 0.5381, 0.3391, 0.8672], ["O", 0.0, 0.6839, 0.9665], ["Zr", 0.1571, 0.8296, 0.8853], ["O", 0.5066, 0.7874, 0.5599], ["Zr", 0.5416, 0.4968, 0.844], ["Zr", 0.5192, 0.4366, 0.7473], ["Zr", 0.9971, 0.0921, 0.72], ["O", 0.874, 0.2305, 0.8154], ["O", 0.8782, 0.9063, 0.6236], ["Zr", 0.9888, 0.5938, 0.6142], ["Zr", 0.7979, 0.7897, 0.6628], ["O", 0.0238, 0.3662, 0.5305], ["O", 0.4054, 0.1585, 0.7243], ["O", 0.4191, 0.4009, 0.8032], ["O", 0.9778, 0.6839, 0.7807], ["O", 0.8793, 0.9019, 0.9755], ["O", 0.5107, 0.2368, 0.9443], ["O", 0.0441, 0.1099, 0.5114], ["O", 0.1661, 0.9003, 0.6345], ["O", 0.274, 0.8152, 0.5535], ["O", 0.6717, 0.5971, 0.8623], ["O", 0.7682, 0.1987, 0.7265], ["Zr", 0.5751, 0.0843, 0.9278], ["O", 0.9456, 0.0666, 0.8785], ["O", 0.3552, 0.385, 0.9703], ["O", 0.1172, 0.2472, 0.8466], ["O", 0.8963, 0.51, 0.5756], ["O", 0.3825, 0.587, 0.7436], ["Zr", 0.8514, 0.3652, 0.5575], ["Zr", 0.6047, 0.722, 0.7571], ["O", 0.034, 0.7395, 0.5753], ["Zr", 0.6613, 0.6701, 0.9185], ["O", 0.5072, 0.2326, 0.5975], ["O", 0.2947, 0.4582, 0.8846], ["O", 0.5008, 0.7225, 0.9187], ["O", 0.2858, 0.5366, 0.674], ["O", 0.2812, 0.8717, 0.7612], ["O", 0.2428, 0.2157, 0.5261], ["O", 0.473, 0.0548, 0.8031], ["O", 0.9046, 0.7883, 0.7143], ["O", 0.189, 0.6947, 0.7338], ["O", 0.9138, 0.5836, 0.8549], ["O", 0.0964, 0.6635, 0.8839], ["Zr", 0.9325, 0.674, 0.913], ["O", 0.4852, 0.9596, 0.6193], ["Zr", 0.6093, 0.681, 0.5797], ["Zr", 0.0759, 0.6107, 0.8248], ["Zr", 0.2205, 0.4388, 0.6282], ["O", 0.894, 0.9866, 0.5509], ["O", 0.7265, 0.0046, 0.9374], ["Zr", 0.5547, 0.8919, 0.6668], ["O", 0.2415, 0.9113, 0.9348], ["O", 0.5738, 0.2797, 0.7747], ["O", 0.7906, 0.5793, 0.9428], ["O", 0.5295, 0.042, 0.5363], ["O", 0.6924, 0.3298, 0.5774], ["O", 0.8573, 0.9993, 0.7498], ["Zr", 0.0119, 0.3099, 0.7963], ["Zr", 0.7482, 0.2289, 0.664], ["O", 0.2406, 0.0852, 0.7675], ["O", 0.0273, 0.1015, 0.7853], ["O", 0.5876, 0.1307, 0.8647], ["O", 0.7136, 0.9257, 0.6854], ["Zr", 0.4241, 0.63, 0.6725], ["O", 0.8996, 0.1238, 0.6692], ["Zr", 0.1385, 0.9516, 0.7891], ["O", 0.7431, 0.1224, 0.6106], ["O", 0.7195, 0.6694, 0.702], ["Zr", 0.6114, 0.9823, 0.8302], ["O", 0.407, 0.834, 0.9823], ["O", 0.3434, 0.2546, 0.8616], ["Zr", 0.4846, 0.2264, 0.8261], ["O", 0.1697, 0.5834, 0.5997], ["O", 0.6777, 0.5329, 0.6199], ["Zr", 0.2441, 0.4889, 0.7341], ["O", 0.6102, 0.3435, 0.6589], ["O", 0.7456, 0.7389, 0.5417], ["Zr", 0.3435, 0.2437, 0.5771], ["Zr", 0.3631, 0.6145, 0.9027], ["Zr", 0.5575, 0.4288, 0.5994], ["O", 0.048, 0.4384, 0.6334], ["O", 0.8355, 0.3704, 0.6698], ["Zr", 0.8892, 0.8175, 0.5663], ["Zr", 0.1893, 0.7516, 0.6027], ["Zr", 0.0828, 0.2192, 0.5516], ["O", 0.7604, 0.6934, 0.7876], ["O", 0.6956, 0.4163, 0.8232], ["O", 0.1585, 0.9858, 0.8559], ["O", 0.404, 0.3503, 0.515], ["O", 0.5816, 0.5698, 0.7831], ["O", 0.2147, 0.3352, 0.769], ["Zr", 0.4169, 0.9269, 0.563], ["O", 0.0796, 0.4402, 0.828], ["O", 0.6097, 0.1371, 0.6818], ["Zr", 0.4785, 0.2362, 0.672], ["O", 0.3104, 0.9721, 0.6882], ["O", 0.7079, 0.1, 0.795], ["O", 0.7881, 0.7731, 0.9063], ["Zr", 0.2479, 0.3807, 0.833], ["O", 0.5346, 0.9735, 0.7238], ["Zr", 0.6351, 0.1602, 0.5652], ["Zr", 0.8744, 0.0612, 0.8149], ["Zr", 0.4172, 0.868, 0.9185], ["O", 0.883, 0.4216, 0.7826], ["Zr", 0.2124, 0.8377, 0.6954], ["Zr", 0.0961, 0.1234, 0.8852], ["Zr", 0.8545, 0.9302, 0.909], ["Zr", 0.2196, 0.0572, 0.636], ["O", 0.621, 0.6569, 0.9834], ["O", 0.7052, 0.184, 0.5129], ["O", 0.39, 0.9149, 0.4971], ["O", 0.4343, 0.0212, 0.9425], ["O", 0.195, 0.2946, 0.5968], ["O", 0.855, 0.6991, 0.6156], ["Zr", 0.7935, 0.5472, 0.815], ["O", 0.3833, 0.3966, 0.6081], ["Zr", 0.7184, 0.5116, 0.6808]]}, "definitions": "The barrier for holes is the channel's valence edge less the insulator's, and that for electrons is the insulator's conduction edge less the channel's. By our own rule, the glass's valence edge passes over one filled level for every 20 anions, which in oxides usually puts it 0.2 to 0.7 eV under the highest, and with nitrogen can put it further. Its conduction edge passes over up to as many empty levels that are spread over fewer than ten atoms.", "run_times": ["r²SCAN and HSE06 on the channel's crystal in our DFT code (8 atoms): 64 s on 16 vCPUs (AMD EPYC).", "melt, quench and vibrations of the glass with PET-MAD, 6 runs (99 atoms): 888 to 1,535 s each on 4 vCPUs (AMD EPYC, Intel Xeon).", "r²SCAN relaxation of the glass in our DFT code, 6 runs (99 atoms): 70 to 394 s each on 16 vCPUs (AMD EPYC, Intel Xeon).", "levels of the glass in our DFT code, once with HSE06 and twice with dielectric-dependent PBE0, 6 runs (99 atoms): 195 to 486 s each on 16 vCPUs (AMD EPYC, Intel Xeon).", "melt and quench of the insulator on the channel with PET-MAD, 10 runs (250 atoms): 532 to 1,293 s each on 16 vCPUs (AMD EPYC, Intel Xeon).", "r²SCAN relaxation of the stack in our DFT code, 10 runs (250 atoms): 265 to 673 s each on 16 vCPUs (AMD EPYC, Intel Xeon)."]}